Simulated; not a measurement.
{"formula": "BaPd2Ge2", "space_group": "Cmcm", "property": "relaxed structure and formation energy", "method": {"name": "r²SCAN", "program": "dft", "known_error": "On alloys and other crystals with few anions or none in our tests, it missed measured formation enthalpies by 0.05 eV per atom and volumes by 1.5% on average. Its competing phases and elements may have used any of our builds. Put on one zero, their energies agreed within 0.13 meV per atom in nine of ten, but about one magnetic run in fifty ended in another state."}, "notes": ["A learned potential took the relaxation's first steps, and DFT finished it. No distortion of lower symmetry was looked for, except any that an order of spins or orbitals brings, so the crystal may be unstable against one.", "The hull is built from a list of measured and predicted phases of these elements, in the same method. Most of those were relaxed by a learned potential and then loosely by DFT, which in a few left the potential's cell as it was.", "In our tests the cohesive energies of 22 transition metals missed by 0.4 eV per atom on average, and a compound carries its elements' errors in proportion.", "The states at the Fermi level are averaged over about 0.1 eV.", "The formation energy is relative to bcc Ba, fcc Pd (ferromagnetic in r²SCAN, unlike the real metal; the moments lower that metal by about 10 meV per Pd atom) and diamond Ge."], "values": {"formation_energy_eV_per_atom": -0.717, "energy_above_hull_meV_per_atom": 0, "cohesive_energy_eV_per_atom": 4.32, "band_gap_eV": 0.0, "states_at_fermi_level_per_eV_per_atom": 0.28, "unenhanced_sommerfeld_coefficient_mJ_per_K2_per_mol_of_atoms": 0.67, "density_g_per_cm3": 7.07, "volume_Å3_per_atom": 23.27, "magnetic_order": "none", "dimensions_of_bonding": 3, "is_polar": false, "nearest_neighbours_Å": {"Pd–Ge": 2.47, "Ba–Ge": 3.39}, "neighbours": {"Ba": "10 Ge at 3.39 to 4.05 Å and 8 Pd (4 at 3.40 and 4 at 3.90 Å)", "Pd": "4 Ge (2 at 2.47 and 2 at 2.53 Å), 3 Pd (1 at 2.87 and 2 at 2.98 Å) and 4 Ba (2 at 3.40 and 2 at 3.90 Å)", "Ge": "4 Pd (2 at 2.47 and 2 at 2.53 Å), 1 Ge at 2.81 Å and 5 Ba at 3.39 to 4.05 Å [4 more Ge at 3.89 to 4.02 Å]"}, "lowest_mixture_of_other_formulas": [{"formula": "Ba2Pd5Ge4", "space_group": "Cmce", "share_of_atoms": 0.8, "formation_energy_eV_per_atom": -0.709, "structure_is_from": "the Materials Project"}, {"formula": "Ba2PdGe3", "space_group": "Fmmm", "share_of_atoms": 0.109, "formation_energy_eV_per_atom": -0.736, "structure_is_from": "Alexandria"}, {"formula": "BaPdGe3", "space_group": "I4mm", "share_of_atoms": 0.091, "formation_energy_eV_per_atom": -0.585, "structure_is_from": "the Materials Project"}], "energy_above_that_mixture_meV_per_atom": -16}, "structure": {"cell": {"a": 7.092, "b": 5.805, "c": 11.305}, "sites": [["Ba", "4c", 0, 0.2112, 0.25], ["Pd", "8e", 0.2025, 0, 0], ["Ge", "8f", 0, 0.3113, 0.578]], "relaxed_in": "r²SCAN", "before_relaxation": {"source": "a calculated one from the Alexandria database", "space_group": "Cmcm", "cell": {"a": 7.108, "b": 5.937, "c": 11.195}, "sites": [["Ba", "4c", 0, 0.2178, 0.25], ["Pd", "8e", 0.2038, 0, 0], ["Ge", "8f", 0, 0.308, 0.5807]]}}, "notes_on_the_results": {"notes": ["Another structure of this formula, one built by analogy with a form of SrPd₂Ge₂, in space group I4/mmm, lies 29 meV per atom above the crystal.", "The relaxed crystal is itself among the listed phases, one from Alexandria.", "No lower state came from starting with parallel spins.", "Its electrons could fill whole bands, but these overlap the next by at least 1.70 eV."]}, "run_times": {"relaxation_and_ground_state": ["The learned potential PET-MAD, first guess at the structure, which DFT may not use (10 atoms): 16 s on 4 vCPUs (AMD EPYC).", "r²SCAN single point, 5 runs (10 atoms): from 13 s (144 k-points, light settings) to 35 s (432 k-points) on 4 vCPUs (AMD EPYC), summing to 1.7 min.", "r²SCAN relaxation, 2 runs (10 atoms): 12 s (192 k-points, 6 steps) and 15 s (432 k-points, 4 steps) on 16 vCPUs (AMD EPYC).", "r²SCAN single point with band energies (10 atoms, 216 k-points, bands at 186 k-points): 17 s on 16 vCPUs (AMD EPYC).", "Together these used 20 vCPU-minutes."]}}